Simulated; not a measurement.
{"formula": "TiCoIn", "space_group": "Cmcm", "property": "relaxed structure and formation energy", "method": {"name": "r²SCAN", "program": "dft", "known_error": "On magnetic metals in our tests, it missed measured formation enthalpies by 0.08 eV per atom and volumes by 2% on average. Its competing phases and elements may have used any of our builds. Put on one zero, their energies agreed within 0.13 meV per atom in nine of ten, but about one magnetic run in fifty ended in another state."}, "notes": ["A learned potential took the relaxation's first steps, and DFT finished it. No distortion of lower symmetry was looked for, except any that an order of spins or orbitals brings, so the crystal may be unstable against one.", "The hull is built from a list of measured and predicted phases of these elements, in the same method. Most of those were relaxed by a learned potential and then loosely by DFT, which in a few left the potential's cell as it was.", "In our tests the cohesive energies of 22 transition metals missed by 0.4 eV per atom on average, and a compound carries its elements' errors in proportion.", "The states at the Fermi level are averaged over about 0.1 eV.", "The formation energy is relative to ω-Ti (lower in r²SCAN than its usual form), ferromagnetic fcc Co (lower in r²SCAN than its usual form) and tetragonal In.", "Our list of phases has no other structure of this formula, so none was compared.", "r²SCAN puts the magnetic metals Cr, Fe and Co too low in energy beside many of their compounds, so one that has been made can seem unstable, most of all where that element is among its competing phases. In our tests, the formation energies of CoSb, Co₂P, Zr₂Co, HfCo₂, FeGe, FeSi and Cr₃Si lay about 0.1 to 0.2 eV per atom above measured ones, but those of Pt's alloys with Cr or Fe (CrPt₃, FePt, FePt₃ and Fe₃Pt) lay about as far below.", "r²SCAN can give a metal moments that are too large, or that the real one lacks, and can choose the wrong order."], "structure": {"cell": {"a": 3.045, "b": 16.75, "c": 3.976}, "sites": [["Ti", "4c", 0, 0.0726, 0.25], ["Co", "4c", 0, 0.4538, 0.25], ["In", "4c", 0, 0.3027, 0.25]], "relaxed_in": "r²SCAN", "before_relaxation": {"source": "a calculated one from the Alexandria database", "space_group": "Cmcm", "cell": {"a": 3.071, "b": 17.019, "c": 3.958}, "sites": [["Ti", "4c", 0, 0.0707, 0.25], ["Co", "4c", 0, 0.4541, 0.25], ["In", "4c", 0, 0.304, 0.25]]}}, "values": {"formation_energy_eV_per_atom": -0.174, "energy_above_hull_meV_per_atom": 140, "cohesive_energy_eV_per_atom": 4.11, "band_gap_eV": 0.0, "states_at_fermi_level_per_eV_per_atom": 0.38, "unenhanced_sommerfeld_coefficient_mJ_per_K2_per_mol_of_atoms": 0.88, "density_g_per_cm3": 7.26, "volume_Å3_per_atom": 16.9, "magnetic_order": "antiferromagnetic", "kind_of_order_is_decided_in_this_method": true, "net_moment_μB_per_formula_unit": 0.0, "dimensions_of_bonding": 3, "is_polar": false, "nearest_neighbours_Å": {"Ti–Co": 2.51, "Co–In": 2.53}, "neighbours": {"Ti": "6 Co (2 at 2.51 and 4 at 2.54 Å), 4 Ti (2 at 3.05 and 2 at 3.14 Å) and 4 In at 3.26 Å", "Co": "6 Ti (2 at 2.51 and 4 at 2.54 Å), 2 Co at 2.52 Å and 1 In at 2.53 Å", "In": "1 Co at 2.53 Å, 6 In (2 at 3.05 and 4 at 3.06 Å) and 4 Ti at 3.26 Å"}, "lowest_mixture_of_other_formulas": [{"formula": "Ti3Co4In", "space_group": "R-3m", "share_of_atoms": 0.571, "formation_energy_eV_per_atom": -0.358, "structure_is_by_analogy": true}, {"formula": "Ti2In5", "space_group": "P4/mbm", "share_of_atoms": 0.333, "formation_energy_eV_per_atom": -0.251, "structure_is_from": "the Materials Project"}, {"formula": "Co2TiIn", "space_group": "Fm-3m", "share_of_atoms": 0.095, "formation_energy_eV_per_atom": -0.266, "structure_is_from": "the Materials Project"}], "energy_above_that_mixture_meV_per_atom": 140}, "run_times": {"relaxation_and_ground_state": ["The learned potential PET-OMat, first guess at the structure, which DFT may not use (6 atoms): 9 s on 4 vCPUs (AMD EPYC).", "r²SCAN single point, 9 runs (6 atoms): from 11 s (80 k-points, spin-polarised) to 34 s (450 k-points, spin-polarised, light settings) on 4 vCPUs (Intel Xeon), summing to 3.4 min.", "r²SCAN single point, 17 runs (spin-polarised): from 10 s (12 atoms, 240 k-points, light settings) to 2.5 min (24 atoms, 120 k-points, light settings) on 16 vCPUs (Intel Xeon), summing to 7.6 min.", "r²SCAN relaxation, 4 runs (6 atoms, spin-polarised): from 18 s (384 k-points, 6 steps) to 50 s (1,080 k-points, 5 steps) on 16 vCPUs (Intel Xeon), summing to 2.2 min.", "r²SCAN single point with band energies (6 atoms, 1,080 k-points, bands at 374 k-points, spin-polarised): 75 s on 16 vCPUs (Intel Xeon).", "Together these used 3.2 vCPU-hours."]}}